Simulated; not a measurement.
{"material": "amorphous Hf₅₉Si₃₀Zr₁₁ oxide", "nominal_atomic_percent": {"Hf": 19.67, "O": 66.67, "Si": 10.0, "Zr": 3.67}, "how_its_cells_were_made": "The learned potential PET-MAD-S 1.6 cooled 6 melts of about 100 atoms (starting temperature 4300 to 4400 K) at 95 to 98 K/ps, with its pressure corrected to DFT's, to 45% of their starting temperature, and then to 300 K in a few ps. VASP, in r²SCAN+rVV10 without spin, then relaxed each glass's atoms and volume at 0 K. Springs kept the hot anions from pairing. So fast a quench leaves more disorder than a real glass has, and the composition may really crystallise or unmix.", "cell": "Number 3 of 6. One cell's values scatter about the glass's.", "atoms_in_the_cell": {"Hf": 20, "O": 66, "Si": 10, "Zr": 3}, "structure": {"method": "A learned potential's quench, last relaxed in r²SCAN+rVV10 by our DFT code.", "cubic_cell_side_angstrom": 10.686, "positions_angstrom": {"Hf": [[10.42, 1.31, 2.13], [7.76, 0.68, 10.38], [2.31, 0.53, 4.41], [4.71, 7.8, 3.32], [7.77, 10.21, 6.93], [5.42, 2.89, 6.36], [7.97, 4.77, 6.75], [9.39, 4.51, 2.69], [4.5, 5.35, 1.28], [8.36, 7.28, 4.22], [5.99, 4.97, 4.02], [3.3, 7.02, 9.79], [8.75, 7.35, 8.47], [2.75, 2.44, 8.82], [6.39, 8.33, 10.52], [9.4, 8.07, 1.06], [2.57, 4.5, 3.99], [0.91, 3.12, 6.3], [5.46, 4.86, 8.94], [5.3, 0.18, 2.36]], "O": [[3.69, 10.46, 0.82], [9.71, 10.64, 3.31], [4.32, 3.68, 4.88], [8.14, 9.53, 0.28], [1.49, 0.37, 2.51], [4.43, 8.74, 9.5], [8.27, 8.69, 2.68], [0.69, 10.26, 8.5], [9.5, 3.35, 6.17], [0.18, 9.84, 0.59], [5.92, 10.42, 10.19], [1.39, 8.35, 6.83], [5.36, 6.55, 10.32], [2.12, 6.76, 4.37], [1.92, 2.56, 10.65], [1.9, 4.81, 5.97], [8.18, 5.17, 4.31], [5.79, 0.96, 6.05], [3.4, 7.16, 1.23], [8.11, 7.1, 10.49], [3.54, 4.96, 10.09], [6.29, 7.08, 4.57], [5.99, 5.13, 6.12], [5.85, 9.32, 6.62], [7.14, 8.53, 8.44], [9.35, 1.4, 0.54], [5.52, 3.67, 2.46], [4.26, 3.44, 7.97], [2.61, 4.33, 1.86], [6.06, 6.25, 2.27], [0.71, 5.03, 10.57], [9.8, 5.5, 8.27], [3.05, 9.11, 3.31], [0.7, 10.66, 5.72], [5.86, 4.02, 0.02], [0.21, 3.33, 1.76], [3.7, 0.73, 9.05], [6.35, 1.66, 0.98], [4.01, 1.12, 3.46], [1.03, 3.74, 8.3], [8.01, 3.76, 1.51], [7.16, 3.13, 5.17], [8.14, 6.85, 6.39], [7.17, 0.47, 3.09], [0.53, 5.22, 3.45], [4.12, 5.71, 3.45], [8.02, 9.26, 4.99], [10.29, 7.43, 4.66], [7.99, 0.71, 8.46], [7.08, 5.94, 8.3], [10.29, 8.02, 9.68], [2.03, 8.65, 10.18], [6.81, 3.49, 7.83], [2.1, 1.84, 7.07], [4.17, 7.55, 5.61], [5.38, 9.66, 4.13], [9.13, 6.43, 2.29], [3.45, 10.41, 5.83], [5.59, 8.86, 1.73], [0.67, 7.76, 2.23], [1.67, 2.58, 4.46], [8.58, 0.93, 5.72], [9.38, 2.58, 3.68], [9.53, 9.12, 7.23], [1.71, 6.31, 8.51], [4.29, 6.46, 7.9]], "Si": [[0.6, 5.18, 8.92], [4.31, 10.3, 9.99], [5.01, 10.27, 5.59], [0.68, 6.87, 3.63], [1.44, 3.84, 0.8], [0.61, 9.3, 9.78], [6.53, 3.23, 1.27], [0.42, 9.65, 6.94], [8.62, 2.37, 5.11], [8.24, 10.08, 3.59]], "Zr": [[5.9, 7.25, 6.72], [2.53, 6.82, 6.45], [2.1, 9.25, 1.61]]}}, "density": {"method": "The volume that VASP's r²SCAN+rVV10 gave after the learned potential's quench.", "known_error": "It was 4% from the measured density (root mean square) in 45 oxide glasses and dense films.", "g_per_cm3": 7.05}, "thermal_conductivity": {"method": "Calculated by the harmonic theory of Allen and Feldman, in r²SCAN+rVV10 without spin, by our plane-wave PAW DFT code. That relaxed the cell's atoms again at its volume, to 0.003 eV/Å, and found its force constants by perturbation theory, at 500 eV and Γ. They were interpolated to 4×4×4 wavevectors, with the long-ranged forces of the Born charges. A mode's diffusivity sums its couplings to the others by the heat flux, and we gave that sum's delta function a Gaussian's standard deviation of 1.3 meV, which is four spacings of the lower half of the modes. The modes have Bose–Einstein statistics, and the structure is frozen at every temperature. Anharmonicity, the long free paths of sound waves, any electrons' heat and a film's interfaces are left out.", "known_error": "It usually reads low, and it failed its check on films. For about 55 bulk oxide glasses at room temperature, it gave a median 0.8 of the measured value, and 0.65 to 1.1 for eight in ten. About a quarter of those were measured as diffusivities, which we multiplied by our own heat capacities. For 19 oxide and nitride films the median was 0.8 too, but that range was 0.5 to 1.6, and it predicted the changes between one laboratory's films no better than assuming none. In–Zn and In–Ga–Zn oxides read 0.45 to 0.75, and no oxide of Hf or Zr could be checked. Other temperatures are nearly unchecked, and the cold values can be much lower still, as Si₃N₄'s was at 100 K.", "at_300_k_w_per_m_k": 0.709, "along_x_y_and_z_at_300_k_w_per_m_k": [0.714, 0.675, 0.737], "by_temperature_w_per_m_k": {"100 K": 0.352, "150 K": 0.486, "200 K": 0.584, "250 K": 0.656, "300 K": 0.709, "400 K": 0.777, "500 K": 0.817, "600 K": 0.841}}, "dielectric_response": {"method": "Perturbation theory in r²SCAN+rVV10 by our DFT code, on a shifted 2×2×2 mesh, with the ions' part from the harmonic modes at Γ. One soft mode can dominate that part in a cell.", "known_error": "These weren't themselves checked against measurements. In 356 oxide cells both constants were a median 2% above those of a method in VASP, whose static constant erred by about 25% against measured oxides. That one was 1.6 to 1.8 times too high for five of nine films with much La or Zr, and only 0.4 to 0.6 of the four highest measured constants, those of Nb₂O₅, SrTa₂O₆, LaLuO₃ and a bismuth borate.", "electronic_dielectric_constant": 3.74, "static_dielectric_constant": 13.9, "mean_born_charges_e": {"Hf": 4.76, "O": -2.21, "Si": 3.64, "Zr": 4.7}}, "run_times": ["r²SCAN+rVV10 relaxation, perturbation theory with a field and Allen–Feldman sums in our DFT code (99 atoms): 579 s on 16 vCPUs (AMD EPYC)."]}